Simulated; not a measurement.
{"formula": "Rb2Se3", "space_group": "Cmc2_1", "property": "Raman spectrum", "method": {"name": "harmonic modes at Γ, from force constants by displacements in r²SCAN+rVV10, and Born charges and Raman tensors by perturbation theory in r²SCAN, with Placzek's formula for a powder's areas at 532 nm and 300 K, off resonance", "program": "The DFT code, with our own scripts for the modes, their symmetries and their areas", "known_error": "In our tests on 40 insulators, half of 110 measured Raman lines were met within 1.4%, and nine in ten within 7%; the line of largest area was the one that is measured strongest in 8 of 10 crystals (whose spectra we took from memory), and no efficiency was set against a measured one."}, "notes": ["Strongest means of largest area. Widths aren't calculated, and a narrow line may stand taller.", "Only a few kinds of bond are examined in naming a mode's motion, so it may also stretch others.", "Polar modes are given at their transverse frequencies, with only the Raman area that is scattered within about 15 cm⁻¹ of those. Their longitudinal and oblique waves scatter at other frequencies, and are left out of the lines, the total and the shares.", "Stability away from Γ wasn't calculated."], "caution": "Some of these results are doubtful; see the notes after them.", "values": {"lines_allowed_by_symmetry": 27, "strongest_line_cm-1": 246, "strongest_line_percent_of_area": 44, "strongest_line_efficiency_1e-9_per_cm_per_sr": 16000, "total_efficiency_1e-9_per_cm_per_sr": 36000, "lines": [{"frequency_cm-1": 41, "symmetry": "A1", "area_percent_of_strongest": null, "kinetic_energy_and_motion": "Se 58%, Rb 42%; shifts Se₃ groups"}, {"frequency_cm-1": 42, "symmetry": "A2", "area_percent_of_strongest": null, "kinetic_energy_and_motion": "Se 66%, Rb 34%"}, {"frequency_cm-1": 44, "symmetry": "B1", "area_percent_of_strongest": null, "kinetic_energy_and_motion": "Se 55%, Rb 45%"}, {"frequency_cm-1": 57, "symmetry": "A2", "area_percent_of_strongest": "<1", "kinetic_energy_and_motion": "Rb 69%, Se 31%"}, {"frequency_cm-1": 57, "symmetry": "B1", "area_percent_of_strongest": "<1", "kinetic_energy_and_motion": "Se 65%, Rb 35%"}, {"frequency_cm-1": 63, "symmetry": "B2", "area_percent_of_strongest": 4, "kinetic_energy_and_motion": "Se 62%, Rb 38%; shifts Se₃ groups"}, {"frequency_cm-1": 63, "symmetry": "A2", "area_percent_of_strongest": 1, "kinetic_energy_and_motion": "Se 52%, Rb 48%"}, {"frequency_cm-1": 70, "symmetry": "A1", "area_percent_of_strongest": "<1", "kinetic_energy_and_motion": "Rb 83%, Se 17%"}, {"frequency_cm-1": 75, "symmetry": "A1", "area_percent_of_strongest": 3, "kinetic_energy_and_motion": "Rb 97%"}, {"frequency_cm-1": 76, "symmetry": "B2", "area_percent_of_strongest": "<1", "kinetic_energy_and_motion": "Rb 79%, Se 21%"}, {"frequency_cm-1": 77, "symmetry": "B2", "area_percent_of_strongest": "<1", "kinetic_energy_and_motion": "Rb 88%"}, {"frequency_cm-1": 80, "symmetry": "A2", "area_percent_of_strongest": "<1", "kinetic_energy_and_motion": "Se 82%, Rb 18%; turns Se₃ groups"}, {"frequency_cm-1": 84, "symmetry": "A1", "area_percent_of_strongest": "<1", "kinetic_energy_and_motion": "Rb 53%, Se 47%"}, {"frequency_cm-1": 88, "symmetry": "B2", "area_percent_of_strongest": "<1", "kinetic_energy_and_motion": "Rb 60%, Se 40%"}, {"frequency_cm-1": 90, "symmetry": "B1", "area_percent_of_strongest": 3, "kinetic_energy_and_motion": "Se 60%, Rb 40%"}, {"frequency_cm-1": 97, "symmetry": "A1", "area_percent_of_strongest": 8, "kinetic_energy_and_motion": "Se 85%; turns Se₃ groups"}, {"frequency_cm-1": 98, "symmetry": "A2", "area_percent_of_strongest": "<1", "kinetic_energy_and_motion": "Se 70%, Rb 30%; turns Se₃ groups"}, {"frequency_cm-1": 106, "symmetry": "B1", "area_percent_of_strongest": "<1", "kinetic_energy_and_motion": "Se 62%, Rb 38%"}, {"frequency_cm-1": 111, "symmetry": "B2", "area_percent_of_strongest": "<1", "kinetic_energy_and_motion": "Rb 57%, Se 43%"}, {"frequency_cm-1": 116, "symmetry": "A1", "area_percent_of_strongest": 2, "kinetic_energy_and_motion": "Se 57%, Rb 43%"}, {"frequency_cm-1": 122, "symmetry": "B2", "area_percent_of_strongest": "<1", "kinetic_energy_and_motion": "Se 91%; turns Se₃ groups"}, {"frequency_cm-1": 131, "symmetry": "A1", "area_percent_of_strongest": 16, "kinetic_energy_and_motion": "Se 75%, Rb 25%; bends Se₃ groups"}, {"frequency_cm-1": 136, "symmetry": "B2", "area_percent_of_strongest": 1, "kinetic_energy_and_motion": "Se 73%, Rb 27%; bends Se₃ groups"}, {"frequency_cm-1": 236, "symmetry": "B1", "area_percent_of_strongest": 72, "kinetic_energy_and_motion": "Se 100%; stretches Se–Se antisymmetrically"}, {"frequency_cm-1": 243, "symmetry": "A2", "area_percent_of_strongest": "<1", "kinetic_energy_and_motion": "Se 100%; stretches Se–Se antisymmetrically"}, {"frequency_cm-1": 246, "symmetry": "A1", "area_percent_of_strongest": 100, "kinetic_energy_and_motion": "Se 100%; stretches Se–Se symmetrically"}, {"frequency_cm-1": 251, "symmetry": "B2", "area_percent_of_strongest": 13, "kinetic_energy_and_motion": "Se 100%; stretches Se–Se symmetrically"}], "optical_modes_by_where_symmetry_allows_them": {"Raman": "6A2", "Raman and infrared": "8A1 + 5B1 + 8B2"}, "mean_electronic_permittivity": 5.08}, "structure": {"cell": {"a": 7.766, "b": 10.853, "c": 7.838}, "sites": [["Rb", "4a", 0, 0.0802, 0], ["Rb", "4a", 0, 0.402, 0.2209], ["Se", "4a", 0, 0.2893, 0.6699], ["Se", "8b", 0.2411, 0.3377, 0.8473]], "relaxed_in": "r²SCAN+rVV10", "starting_structure": "a measured one from the Crystallography Open Database"}, "ground_state": {"method": "r²SCAN+rVV10", "program": "dft", "energy_above_hull_meV_per_atom": 0, "magnetic_order": "none"}, "notes_on_the_results": {"notes": ["Its lines under 50 cm⁻¹ aren't counted among the strongest, in the shares or in the efficiencies. They lie close to the laser's own line, and their areas go nearly as the inverse square of an unsure frequency. As calculated, and in percent of the strongest line above 50 cm⁻¹, those areas are 36 at 41, 7 at 42 and 6 at 44 cm⁻¹.", "The line at 236 cm⁻¹ is 72% as strong as the strongest, so the calculation's error could make them change places.", "In the vibration at 246 cm⁻¹, with the largest move of an atom taken as 0.1 Å, the first-order changes of length include +0.14 Å for Se–Se (2.39 Å long) and −0.08 to +0.05 Å for Rb–Se (3.37 to 3.73 Å long, and changing most at 3.73).", "For the three strongest lines above 50 cm⁻¹, the sites with at least 15% of the kinetic energy are: Se2 (54%) and Se1 (46%) in the A1 line at 246 cm⁻¹; Se1 (54%) and Se2 (46%) in the B1 line at 236 cm⁻¹; Se2 (70%) and Rb2 (23%) in the A1 line at 131 cm⁻¹. An element's sites are numbered in the structure's order.", "With a least direct gap of only 1.08 eV in r²SCAN+rVV10, the Raman strengths are rough, and in our test a gap of 1.2 eV gave ZnO the wrong strongest line. They grow fast as a gap narrows, so any error in the gap shows in them, and a laser of 2.33 eV that is near the real gap, or above it, gives other strengths, by resonance.", "The remaining notes are on the crystal's structure and ground state.", "At its size, the gap in r²SCAN+rVV10 is typically 20 to 40% too narrow, by our tests, and can be under half the real one."]}, "run_times": {"this_property": ["r²SCAN+rVV10 finite-difference Γ-point phonons with their ground state (10 atoms, 72 k-points): 89 s on 16 vCPUs (AMD EPYC).", "r²SCAN DFPT permittivity and Born charges with their ground state (10 atoms, 72 k-points, further k-points of its own for the field's response): 48 s on 16 vCPUs (AMD EPYC).", "r²SCAN DFPT Raman tensors and χ⁽²⁾ with their ground state (10 atoms, 48 k-points, 294-point k-mesh for the density and further k-points of its own for the field's response): 7.8 min on 16 vCPUs (AMD EPYC).", "Together these used 2.7 vCPU-hours."]}}